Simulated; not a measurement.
{"material": "amorphous SiO₂/largely crystalline HfO₂ with an oxide layer of 75% Ta and 25% P", "family": "dipole layers between amorphous silica and largely crystalline hafnia", "design": {"dopant": "Ta", "codopant": "P", "share": 25}, "added_cations_1e14_per_cm2": {"P": 1.81, "Ta": 5.44}, "method": "Learned potentials made this structure. NEP89 quenched the two films, and PET-MAD relaxed them, and then, with every mass set to 25 u, melted the middle of the stack at 5000 K, held it at 3200 K for 4.5 ps, cooled it to 1400 K in 9 ps and then to 100 K, and relaxed it. r²SCAN at 500 eV (PAW, Γ point, dipole correction) then relaxed it for up to 12 steps, towards 0.12 eV/Å. Atoms tagged 0 stayed where the potentials put them, and those tagged 2 moved as one body. The undoped stacks' and crystalline oxides' values were calculated beforehand in the DFT code, with the same PAW files. A threshold shift is the vacuum step of a blank, which is the same stack with a layer of HfO₂, less this stack's. In trials with P alone, no chain of bonds joined the silica to the hafnia in 3 of 16 cells. The shift of such a cell is that of two separate faces with the oxide between them, and not of a bonded gate stack.", "check_against_measurements": "This method missed its check: for six elements, differences between mean shifts were 0.32 V off, where 0.25 was allowed and predicting no change gives 0.44. That supports a large change's direction, and not its size. The other quantities are unchecked.", "limits": "There is no silicon channel, gate metal or fixed charge, and the layer was put at the interface by hand. The potentials have no explicit long-range electrostatics. PET-MAD's energies favour large dipoles more than r²SCAN's do, so it probably exaggerates differences between layers. The slab's free faces can set its gap. The melt's height is fixed by an assumed volume for each oxide, which the added thickness mostly repeats.", "note": "This is one small glass. Its step scatters from glass to glass by 0.6 to 1.2 V, depending on the layer, so only the mean of many is a prediction. A state's shares are as the DFT code divides it among the atoms, and another division would give other shares.", "zero_of_the_shifts": "The blank only adds HfO₂ to HfO₂, which should shift nothing, yet its vacuum step lies 0.26 ± 0.05 V from that of the stack with no layer, for an unknown cause. So the zero of these shifts is unsure by about that much, and those from the blank were mostly more negative than the measured ones. This layer's mean shift is negative from the blank and positive from the stack with no layer, so the calculation doesn't show which way it moves a threshold.", "threshold_shift_of_all_cells_V": {"mean": -0.209, "standard_error": 0.077, "cells": 125, "mean_from_the_stack_with_no_layer": 0.042}, "r2SCAN": {"vacuum_step_hafnia_less_silica_eV": -1.143, "slab_gap_eV": 3.502, "highest_filled_state_shares": {"O": 0.94, "Si": 0.0, "Hf": 0.06, "Ta": 0.0, "P": 0.0}, "lowest_empty_state_shares": {"O": 0.35, "Si": 0.02, "Hf": 0.02, "Ta": 0.61, "P": 0.0}, "threshold_shift_V": -0.45, "largest_force_left_eV_per_angstrom": 0.065, "dopants": {"P": {"effective_coordination_number": 3.96, "oxygen_bond_angstrom": 1.534, "share_of_its_oxygens_on_Si": 0.25, "share_of_its_oxygens_on_Hf": 0.38}, "Ta": {"effective_coordination_number": 4.61, "oxygen_bond_angstrom": 1.903, "share_of_its_oxygens_on_Si": 0.38, "share_of_its_oxygens_on_Hf": 0.38}}, "Si_O_Si_bridges": 41, "oxygens_on_one_Si": 14, "O_O_bonds": 0}, "structure_from_the_learned_potentials": {"cell_angstrom": [10.5, 10.5, 30.0], "elements": "O O O Si O O Si O O Si Si Si O O Si Si O Si O Si O Si Si Si O O Si O Si O O O Si Si O O Si O O Si O O Si O O O O O O O O O O Si O Si Si O O Si O O O O O O O O Si O O O O O O O Hf Hf Hf Hf Hf Hf O Hf O Hf O O O O Hf O Hf O O O Hf O O Hf O O O O O O Hf Hf O O O O Hf Hf O O O O O O O O O O Hf O O O O O Hf Hf Hf Hf O Hf O Hf O O O O O Hf Ta P O O O Ta O O O Ta P O Ta O O O O Ta O O O Ta O O O O O O", "tags": "1001000010000011101111011111001000101000010000101111001100011000011101012112222121111112122211222211221111112121212121112122212122112222121212211111111111111111111111111111", "positions_angstrom": [[9.902, 1.984, 13.353], [1.394, 6.51, 7.509], [8.62, 4.161, 5.252], [10.477, 6.651, 11.227], [8.257, 10.079, 8.792], [5.277, 7.773, 5.724], [3.845, 8.242, 6.292], [9.301, 0.424, 6.69], [3.8, 0.824, 12.294], [4.896, 7.31, 9.002], [1.675, 0.043, 8.878], [8.517, 4.153, 8.38], [9.757, 8.275, 7.423], [2.667, 0.768, 7.841], [8.383, 10.188, 10.426], [7.192, 2.308, 10.981], [6.292, 2.621, 12.336], [6.628, 7.547, 6.578], [5.09, 8.389, 10.247], [1.06, 4.044, 16.833], [3.936, 2.103, 10.002], [7.604, 7.437, 11.946], [4.367, 3.67, 6.295], [3.857, 7.837, 14.214], [9.752, 0.283, 11.122], [0.158, 5.015, 11.28], [9.056, 4.521, 11.359], [0.537, 7.682, 12.321], [2.022, 5.938, 6.127], [6.277, 7.185, 8.145], [8.001, 8.762, 11.118], [3.202, 4.806, 6.16], [3.911, 0.792, 6.83], [8.727, 9.536, 7.341], [6.413, 2.836, 9.663], [3.847, 7.892, 7.896], [0.202, 1.075, 12.229], [3.892, 2.138, 5.872], [4.679, 3.568, 7.884], [0.535, 7.675, 8.23], [0.061, 2.708, 6.421], [8.666, 2.907, 11.166], [7.195, 4.681, 5.922], [7.486, 8.92, 6.51], [1.434, 8.998, 8.474], [0.747, 5.16, 5.41], [7.252, 7.72, 13.515], [3.81, 9.864, 6.049], [0.111, 7.178, 9.72], [7.223, 0.733, 10.761], [6.344, 6.529, 11.542], [1.474, 1.931, 11.575], [7.202, 4.192, 7.46], [10.064, 4.243, 6.072], [8.862, 6.458, 11.664], [4.863, 7.134, 11.289], [5.148, 2.332, 8.812], [7.341, 6.294, 5.861], [0.371, 0.977, 8.676], [2.915, 1.317, 11.019], [2.369, 10.472, 10.309], [2.702, 7.331, 5.537], [9.688, 4.899, 7.523], [8.979, 2.593, 8.496], [5.714, 4.137, 5.444], [4.302, 6.166, 10.04], [3.509, 1.526, 16.463], [8.421, 4.879, 9.827], [9.943, 1.676, 7.545], [4.084, 7.482, 12.625], [5.21, 1.019, 7.826], [2.322, 8.336, 14.331], [10.012, 0.805, 24.748], [7.943, 2.48, 18.75], [7.767, 2.721, 15.503], [1.263, 3.198, 22.732], [3.015, 4.615, 23.213], [1.263, 1.952, 24.32], [8.268, 7.197, 24.323], [8.368, 3.15, 20.662], [6.515, 4.616, 23.213], [6.708, 0.573, 19.441], [7.082, 9.609, 16.21], [8.422, 8.411, 20.653], [0.999, 8.285, 18.764], [4.645, 8.978, 20.431], [6.404, 10.44, 12.955], [8.274, 8.446, 22.741], [9.799, 7.08, 20.801], [1.264, 5.726, 22.933], [10.016, 9.861, 23.226], [1.266, 8.447, 22.74], [1.332, 3.958, 20.373], [9.952, 4.419, 21.103], [10.019, 8.493, 24.702], [3.014, 8.495, 24.696], [8.264, 1.95, 24.318], [3.012, 3.248, 24.688], [6.563, 9.529, 21.066], [6.756, 3.01, 17.272], [10.013, 3.246, 24.693], [4.763, 0.477, 22.929], [10.056, 1.944, 20.567], [7.253, 7.114, 19.451], [6.776, 4.631, 21.015], [4.625, 7.054, 20.272], [5.691, 5.536, 19.576], [1.141, 7.616, 20.678], [4.766, 5.73, 22.925], [1.658, 5.896, 20.088], [6.512, 3.246, 24.684], [3.215, 4.244, 21.162], [3.012, 9.863, 23.222], [4.958, 10.26, 16.621], [3.019, 6.052, 24.741], [4.716, 0.597, 19.99], [8.266, 0.473, 22.934], [6.71, 1.892, 20.944], [9.014, 9.566, 14.052], [2.432, 2.002, 20.472], [3.014, 0.807, 24.744], [0.568, 5.634, 16.655], [1.262, 0.475, 22.935], [4.761, 3.203, 22.73], [6.514, 9.864, 23.221], [10.136, 9.666, 21.099], [6.516, 6.053, 24.74], [8.23, 9.626, 18.983], [8.27, 3.198, 22.732], [8.267, 5.726, 22.929], [7.392, 8.17, 17.727], [4.446, 2.53, 20.713], [4.762, 1.953, 24.314], [4.767, 7.199, 24.319], [10.015, 6.051, 24.745], [10.016, 4.613, 23.218], [5.627, 9.253, 18.443], [1.266, 7.198, 24.324], [6.117, 7.218, 16.508], [6.517, 8.495, 24.693], [2.708, 9.448, 20.953], [4.765, 8.452, 22.737], [6.512, 0.806, 24.742], [0.975, 0.651, 20.433], [1.395, 9.521, 17.476], [3.664, 2.836, 15.739], [0.999, 0.538, 18.439], [0.454, 9.411, 15.873], [8.745, 4.414, 13.025], [5.229, 1.426, 13.336], [8.876, 5.122, 15.578], [3.819, 2.677, 14.218], [5.935, 1.236, 17.662], [9.199, 3.349, 14.523], [9.78, 6.273, 16.001], [4.014, 6.421, 15.011], [0.503, 8.764, 13.991], [0.882, 10.372, 13.097], [0.138, 3.208, 15.785], [9.078, 7.195, 16.992], [4.074, 5.915, 17.993], [5.013, 5.747, 16.512], [3.203, 9.41, 17.148], [1.088, 3.665, 18.365], [4.96, 3.66, 16.155], [7.21, 9.429, 14.315], [5.102, 3.537, 19.182], [6.576, 4.991, 17.648], [2.556, 3.869, 16.102], [4.879, 8.976, 14.79], [10.231, 7.052, 14.775], [5.658, 0.983, 15.084]]}, "structure_after_r2SCAN": {"cell_angstrom": [10.5, 10.5, 30.0], "elements": "O O O Si O O Si O O Si Si Si O O Si Si O Si O Si O Si Si Si O O Si O Si O O O Si Si O O Si O O Si O O Si O O O O O O O O O O Si O Si Si O O Si O O O O O O O O Si O O O O O O O Hf Hf Hf Hf Hf Hf O Hf O Hf O O O O Hf O Hf O O O Hf O O Hf O O O O O O Hf Hf O O O O Hf Hf O O O O O O O O O O Hf O O O O O Hf Hf Hf Hf O Hf O Hf O O O O O Hf Ta P O O O Ta O O O Ta P O Ta O O O O Ta O O O Ta O O O O O O", "tags": "1001000010000011101111011111001000101000010000101111001100011000011101012112222121111112122211222211221111112121212121112122212122112222121212211111111111111111111111111111", "positions_angstrom": [[10.022, 1.816, 13.305], [1.394, 6.51, 7.509], [8.62, 4.161, 5.252], [10.597, 6.576, 11.197], [8.257, 10.079, 8.792], [5.277, 7.773, 5.724], [3.845, 8.242, 6.292], [9.301, 0.424, 6.69], [3.939, 0.707, 12.217], [4.896, 7.31, 9.002], [1.675, 0.043, 8.878], [8.517, 4.153, 8.38], [9.757, 8.275, 7.423], [2.667, 0.768, 7.841], [8.499, 10.122, 10.414], [7.292, 2.254, 10.934], [6.409, 2.475, 12.318], [6.628, 7.547, 6.578], [5.106, 8.353, 10.271], [1.414, 3.803, 16.737], [3.964, 2.105, 9.995], [7.743, 7.369, 11.914], [4.367, 3.67, 6.295], [4.093, 7.65, 14.244], [9.9, 0.175, 11.086], [0.268, 4.94, 11.187], [9.168, 4.46, 11.344], [0.738, 7.577, 12.267], [2.022, 5.938, 6.127], [6.277, 7.185, 8.145], [8.158, 8.674, 11.064], [3.202, 4.806, 6.16], [3.911, 0.792, 6.83], [8.727, 9.536, 7.341], [6.45, 2.774, 9.652], [3.847, 7.892, 7.896], [0.354, 0.942, 12.204], [3.892, 2.138, 5.872], [4.679, 3.568, 7.884], [0.535, 7.675, 8.23], [0.061, 2.708, 6.421], [8.757, 2.859, 11.122], [7.195, 4.681, 5.922], [7.486, 8.92, 6.51], [1.434, 8.998, 8.474], [0.747, 5.16, 5.41], [7.401, 7.622, 13.48], [3.81, 9.864, 6.049], [0.12, 7.152, 9.702], [7.365, 0.682, 10.766], [6.499, 6.48, 11.436], [1.585, 1.877, 11.594], [7.202, 4.192, 7.46], [10.064, 4.243, 6.072], [9.006, 6.379, 11.698], [4.993, 7.044, 11.27], [5.148, 2.332, 8.812], [7.341, 6.294, 5.861], [0.371, 0.977, 8.676], [3.006, 1.261, 11.011], [2.415, 10.445, 10.283], [2.702, 7.331, 5.537], [9.688, 4.899, 7.523], [8.979, 2.593, 8.496], [5.714, 4.137, 5.444], [4.381, 6.117, 10.019], [3.995, 1.299, 16.514], [8.45, 4.853, 9.841], [9.943, 1.676, 7.545], [4.287, 7.266, 12.664], [5.21, 1.019, 7.826], [2.565, 8.184, 14.301], [10.533, 0.472, 24.643], [8.451, 2.219, 18.661], [8.054, 2.575, 15.489], [1.784, 2.865, 22.627], [3.537, 4.282, 23.108], [1.784, 1.619, 24.215], [8.79, 6.864, 24.218], [8.898, 2.852, 20.564], [7.036, 4.283, 23.108], [7.221, 0.271, 19.347], [7.425, 9.328, 16.167], [8.929, 8.099, 20.547], [1.46, 7.986, 18.66], [5.142, 8.697, 20.349], [6.476, 10.125, 12.758], [8.795, 8.113, 22.635], [10.301, 6.767, 20.685], [1.786, 5.392, 22.828], [10.537, 9.528, 23.121], [1.788, 8.114, 22.635], [1.836, 3.651, 20.256], [10.467, 4.117, 21.0], [10.54, 8.16, 24.597], [3.535, 8.162, 24.591], [8.785, 1.617, 24.213], [3.534, 2.915, 24.583], [7.077, 9.229, 20.966], [7.122, 2.804, 17.344], [10.534, 2.913, 24.588], [5.285, 0.144, 22.824], [10.582, 1.641, 20.491], [7.687, 6.828, 19.372], [7.25, 4.315, 20.912], [5.074, 6.779, 20.217], [6.145, 5.278, 19.516], [1.64, 7.305, 20.561], [5.287, 5.396, 22.82], [2.16, 5.582, 19.992], [7.033, 2.914, 24.579], [3.765, 3.94, 21.022], [3.534, 9.53, 23.117], [5.351, 10.016, 16.604], [3.54, 5.72, 24.636], [5.225, 0.314, 19.902], [8.788, 0.14, 22.829], [7.239, 1.576, 20.848], [9.236, 9.404, 13.958], [2.954, 1.709, 20.333], [3.535, 0.474, 24.639], [0.994, 5.411, 16.547], [1.783, 0.142, 22.83], [5.283, 2.87, 22.624], [7.035, 9.531, 23.116], [10.643, 9.349, 20.989], [7.037, 5.72, 24.635], [8.7, 9.309, 18.866], [8.791, 2.865, 22.627], [8.788, 5.393, 22.824], [7.794, 7.872, 17.63], [4.974, 2.232, 20.604], [5.284, 1.62, 24.209], [5.288, 6.866, 24.214], [10.536, 5.718, 24.64], [10.537, 4.28, 23.112], [6.043, 8.948, 18.371], [1.787, 6.865, 24.219], [6.536, 6.948, 16.37], [7.038, 8.162, 24.588], [3.201, 9.168, 20.854], [5.286, 8.118, 22.632], [7.033, 0.473, 24.637], [1.502, 0.349, 20.362], [1.77, 9.256, 17.382], [4.07, 2.595, 15.754], [1.448, 0.256, 18.371], [0.721, 9.264, 15.822], [8.944, 4.303, 13.018], [5.453, 1.144, 13.229], [9.246, 4.954, 15.566], [4.142, 2.358, 14.248], [6.438, 0.94, 17.587], [9.449, 3.216, 14.501], [10.192, 6.077, 15.954], [4.252, 6.252, 15.07], [0.747, 8.642, 13.954], [1.093, 10.256, 13.045], [0.485, 3.01, 15.669], [9.548, 6.979, 16.997], [4.522, 5.676, 17.972], [5.385, 5.521, 16.445], [3.574, 9.173, 17.062], [1.433, 3.404, 18.268], [5.356, 3.444, 16.095], [7.419, 9.35, 14.261], [5.654, 3.2, 19.026], [6.995, 4.802, 17.6], [2.942, 3.603, 16.093], [5.135, 8.776, 14.796], [10.576, 6.873, 14.721], [6.142, 0.625, 14.945]]}, "run_times": ["melt and quench of 2 cells with the learned potential PET-MAD, 64 runs (172 atoms): 3,131 to 8,071 s each on 4 vCPUs (AMD EPYC).", "r²SCAN relaxation, 128 runs (172 atoms): 114 to 1,486 s each on 16 vCPUs (AMD EPYC, Intel Xeon).", "HSE06 single point, 4 runs (172 atoms): 612 to 1,026 s each on 16 vCPUs (AMD EPYC, Intel Xeon)."]}